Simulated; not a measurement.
{"formula": "MgCd3Te4", "space_group": "I-42m", "property": "point defect", "of": {"defect": "Te vacancy"}, "method": {"name": "r²SCAN+rVV10 supercell at one k-point, searched from several starting structures in PBEsol, corrected for its size, and set against HSE06's band edges", "program": "VASP 6.6.1, with our DFT code for the band edges and the permittivity, and pydefect 0.10.1 for the correction", "known_error": "Seven anion vacancies' levels were 0.6 eV from measured ones on average; formation energies were 0.5 eV off for Schottky and Frenkel pairs, nearly all in halides, and a like calculation of neutral oxygen vacancies was 0.8 eV off."}, "notes": ["Charges from +2 to 0 were calculated, in a supercell of 48 atoms whose images lie 12.2 Å apart. There, at one mean-value k-point, away from Γ, VASP relaxed seven defect structures with PBEsol, and then, with r²SCAN+rVV10, the best at each charge that the defect held. A relaxation stops, often at its first step in the second functional, once it is predicted to gain under 4 meV more in the first or 8 meV in the second, and that gain is counted. One that runs out of steps may have up to 50 meV left. The size correction (after Kumagai and Oba) uses a static permittivity of 9.5.", "The remaining notes are on the crystal's structure and ground state.", "The gap in r²SCAN+rVV10 is typically 20 to 30% too narrow, by our tests.", "With spin–orbit coupling a gap in r²SCAN+rVV10 is usually too narrow, so it needn't be nearer the real one than the gap without."], "caution": "Some of these results are doubtful; see the notes after them.", "values": {"host_band_gap_eV": 2.01, "stable_charges": null, "transition_levels": [{"charges": "+2/0", "above_valence_band_eV": 0.91, "below_conduction_band_eV": 1.1}], "formation_energy_with_fermi_level_at_valence_band_top_eV": {"+2": 0.09, "0": 1.91}, "formation_energy_with_fermi_level_in_mid_gap_eV": 1.91, "growth_for_these_energies": {"favours_the_defect": "most", "chemical_potentials_from_elements_at_0_K_eV": {"Te": -1.03}, "in_equilibrium_with": ["elemental Cd", "solid MgTe from the Materials Project"]}, "opposite_growth": {"chemical_potentials_from_elements_at_0_K_eV": {"Te": -0.09}, "in_equilibrium_with": ["solid CdTe from the Materials Project", "solid MgTe₂ from the Materials Project"], "adds_to_formation_energy_eV": 0.95}}, "structure": {"cell": {"a": 6.497, "c": 12.993}, "sites": [["Mg", "2a", 0, 0, 0], ["Cd", "2b", 0, 0, 0.5], ["Cd", "4d", 0, 0.5, 0.25], ["Te", "8i", 0.2472, 0.2472, 0.1237]], "relaxed_in": "r²SCAN+rVV10", "starting_structure": "a calculated one from the Alexandria database"}, "ground_state": {"method": "r²SCAN+rVV10", "program": "our DFT code", "energy_above_hull_meV_per_atom": 2, "magnetic_order": "none"}, "notes_on_the_results": {"notes": ["Aligned by the mean electrostatic potential, HSE06's valence-band top lies 0.24 eV below r²SCAN+rVV10's, and its conduction-band bottom 0.14 eV above r²SCAN+rVV10's, whose gap is 1.63 eV with the supercell's settings. These values leave out spin–orbit coupling, which narrows the ground state's gap by 0.26 eV. Unless it is said below, a deep level stays put while those edges move, so its depth changes by that edge's shift.", "The level (+2/0) takes more than one electron at once (negative U), and there the charge +1 lies 0.38 eV higher with its electron self-trapped (and its self-interaction taken out).", "At a charge of +2, its nearest Mg (at first 2.78 Å away) moves about 0.65 Å outwards, and its 3 nearest Cd (at first 2.82 Å away) move about 0.7 Å outwards. At a charge of 0, its nearest Mg (at first 2.78 Å away) moves about 0.35 Å outwards, and its 3 nearest Cd (at first 2.82 Å away) move by up to 0.6 Å outwards and 0.8 Å inwards.", "These energies put the crystal 2 meV per atom above its competing phases of other formulas, which is within the functional's error, so it is taken as level with them, which narrows the chemical potentials' range or fixes them.", "The following capture's numbers are only for information, and aren't settled, since one of its two states is never stable. At a charge of +1 the defect can capture a hole from the valence-band top, which frees 1.29 eV. The atoms then move, by 13.5 amu^½ Å in mass-weighted distance, and give 0.99 eV to phonons, so the emission peaks at 0.30 eV. Of that relaxation, 0.11 eV is the correction for the cell's size, mostly for the ions' polarisation beyond it. The motion and its forces are only those within the cell. By the forces that set off that motion, the phonons' mean energy is 10 meV, and so the Huang–Rhys factor is 103. That makes the band 0.23 eV wide at half its height in the cold, and 0.54 eV at 300 K. The two states' parabolas cross 0.02 eV up, which is the classical barrier to capture without light. Any error in HSE06's gap passes into these energies. This capture is at the level (+2/+1), 1.29 eV above the valence-band top and 0.72 eV below the conduction-band bottom. That isn't among the levels above, since the state at a charge of +1 misses being stable by 0.38 eV where it comes nearest. In that state the electron traps itself. 39% of its orbital is on one Cd, with 31% in all on three Te nearby. The Cd's 3 bonds to Te, of 2.74 Å, lengthen by 0.18 Å. The Cd moves 1.13 Å relative to those neighbours.", "No run was made at a negative charge, since the search stops where PBEsol shows no level of the defect's own for more electrons, so such a state isn't ruled out.", "A separate search, for the crystal's doping limits, found this defect lower, with a formation energy at the valence-band top of 5.58 eV at a charge of −2. So which charges are stable isn't settled, nor is any level or energy that this undercuts.", "These numbers aren't settled, and are only for information. The charges that came out stable are +2 and 0.", "With the Fermi level at the valence-band top, the formation energy is 1.38 eV at a charge of +1. By these runs that charge is never stable."]}, "run_times": {"this_property": ["Our DFT code, r²SCAN single point, 2 runs (8 atoms): 9 s (32 k-points) and 12 s (147 k-points) on 4 vCPUs (AMD EPYC).", "Our DFT code, r²SCAN single point with band energies, 3 runs (8 atoms): from 8 s (32 k-points, bands at 10 k-points) to 14 s (32 k-points, bands at 39 k-points) on 4 vCPUs (AMD EPYC), summing to 33 s.", "Our DFT code, HSE06 single point with band energies (8 atoms, 32 k-points, bands at 1 k-point): 45 s on 16 vCPUs (AMD EPYC).", "Our DFT code, r²SCAN DFPT Γ-point phonons, permittivity and Born charges with their ground state (8 atoms, 75 k-points, 7×7×7 k-mesh for the density and further k-points of its own for the field's response): 57 s on 16 vCPUs (AMD EPYC).", "pydefect, finite-size charge corrections, 9 runs: 2 to 3 s each on 4 vCPUs, summing to 19 s.", "Its runs, timed or not, include those on the perfect crystal, and any on an element, but not those behind its hull of competing phases."]}}